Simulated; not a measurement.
{"formula": "NaCd2Zn2As3", "space_group": "R-3m", "property": "effective masses", "method": {"name": "r²SCAN without spin–orbit coupling or phonons, as the bare bands' conductivity masses, averaged over each edge's carriers at 300 K", "program": "The DFT code and BoltzTraP2 26.3.1", "known_error": "In our tests against HSE06 with spin–orbit coupling, r²SCAN's mean masses were 8% off for the electrons of 12 semiconductors and 13% off for the holes of nine, which were mostly too light."}, "notes": ["A carrier's mass is the harmonic mean over directions.", "The distance to the next band is the least at one k-point, among the states within 0.1 eV of the edge.", "Spin–orbit coupling splits a degenerate valence top, and can make the holes' density-of-states mass lighter."], "caution": "The crystal's structure or ground state is in some doubt; see the notes after the results.", "values": {"electron_mass_mₑ": 0.047, "electron_masses_by_direction_mₑ": {"in the ab plane": 0.036, "along c": 0.12}, "electron_density_of_states_mass_mₑ": 0.047, "effective_density_of_conduction_states_at_300_K_per_cm3": 2.5e+17, "conduction_bottom_at": "Γ", "distance_to_the_next_conduction_band_eV": 0.49, "hole_mass_mₑ": 0.54, "hole_masses_by_direction_mₑ": {"in the ab plane": 0.37, "along c": 19}, "hole_density_of_states_mass_mₑ": 1.4, "effective_density_of_valence_states_at_300_K_per_cm3": 4.3e+19, "valence_top_at": "Γ", "distance_to_the_next_valence_band_eV": 0.0}, "structure": {"cell": {"a": 4.209, "c": 35.65}, "sites": [["Na", "3a", 0, 0, 0], ["Cd", "6c", 0, 0, 0.2023], ["Zn", "6c", 0, 0, 0.397], ["As", "3b", 0, 0, 0.5], ["As", "6c", 0, 0, 0.2774]], "relaxed_in": "r²SCAN", "starting_structure": "a calculated one from the Open Quantum Materials Database"}, "ground_state": {"method": "r²SCAN", "program": "dft", "energy_above_hull_meV_per_atom": 0, "magnetic_order": "none"}, "notes_on_the_results": {"notes": ["Two bands meet at the valence top, to within 5 meV.", "The remaining notes are on the crystal's structure and ground state.", "In r²SCAN, a gap as narrow as this crystal's is often half the real one, or less."]}, "run_times": {"this_property": ["r²SCAN single point with band energies, 2 runs (8 atoms, 128 k-points): 19 s (bands at 48 k-points) and 19 s (bands at 134 k-points) on 4 vCPUs (Intel Xeon).", "r²SCAN single point with band energies, 4 runs (8 atoms, 128 k-points): from 5 s (bands at 197 k-points) to 11 s (bands at 166 k-points) on 16 vCPUs, summing to 33 s.", "BoltzTraP2, band interpolation and Boltzmann transport (8 atoms, 3 bands, 513 irreducible k-points): 21 s on 4 vCPUs (Intel Xeon).", "Together these used 13 vCPU-minutes."]}}